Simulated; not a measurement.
{"formula": "La2PdRhO6", "space_group": "C2/m", "property": "Bader charges", "method": {"name": "r²SCAN, with Bader's analysis of the density", "program": "our DFT code", "known_error": "In our tests on over 100 crystals, our DFT code's and VASP's mean charges of an element differed by 0.01 e in the median, and by about 0.3 e at most, in perchlorates, where our DFT code's match a calculation with all the electrons."}, "notes": ["Sites are numbered by element in the order of the structure's list, and are given only where an element's atoms differ by 0.05 e or more.", "A Bader charge is not an oxidation state: in a salt it's usually smaller, and in an alloy it also counts how the atoms share the space.", "Our own script averages the atoms' charges, and gives any maximum of the density on a bond between two like atoms of a non-metal or metalloid to those atoms.", "The remaining notes are on the crystal's structure and ground state.", "r²SCAN can choose the wrong magnetic order, or give one to a crystal that really has none."], "caution": "The crystal's structure or ground state is in some doubt; see the notes after the results.", "structure": {"cell": {"a": 10.589, "b": 5.349, "c": 5.089, "beta": 112}, "sites": [["La", "4i", 0.2374, 0, 0.7219], ["Pd", "2a", 0, 0, 0], ["Rh", "2d", 0, 0.5, 0.5], ["O", "4i", 0.3023, 0, 0.2131], ["O", "8j", 0.0758, 0.2472, 0.317]], "relaxed_in": "r²SCAN", "starting_structure": "a calculated one from the Alexandria database"}, "values": {"mean_charges_e": {"La": 2.13, "Pd": 0.88, "Rh": 1.59, "O": -1.12}, "charges_of_unlike_sites_e": {"O1": -1.23, "O2": -1.07}, "mean_basin_volumes_Å3": {"La": 18.0, "Pd": 15.7, "Rh": 11.2, "O": 11.8}}, "ground_state": {"method": "r²SCAN", "program": "our DFT code", "energy_above_hull_meV_per_atom": 71, "magnetic_order": "antiferromagnetic"}, "notes_on_the_results": {"notes": ["The remaining notes are on the crystal's structure and ground state.", "Without a U, the gap in r²SCAN of a compound with moments on an open d shell can be several times too narrow.", "The ground state leaves out spin–orbit coupling, which is strong on Rh, and can change or remove the moments, and with them the order and any gap."]}, "run_times": {"this_property": ["Our DFT code, r²SCAN single point with Bader charges (20 atoms, 375 k-points, spin-polarised): 34 s on 16 vCPUs (AMD EPYC)."]}}